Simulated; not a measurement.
{"formula": "BaPO3F", "space_group": "P2_1/c", "property": "orbital make-up of the electronic states", "method": {"name": "r²SCAN, with Löwdin's projections of the states", "program": "our DFT code", "known_error": "In our tests on 61 crystals, our DFT code and VASP agreed within 0.05 eV on a centre and 1 point on a share nine times in ten, but another choice of orbitals often changes a share by 10 to 60% of itself, and typically moves a centre by 0.1 eV, or by 0.3 for an early metal's d and 0.7 for a metal's p."}, "notes": ["Our DFT code projects the states on free atoms' orbitals, made orthogonal by Löwdin's method, and our own script averages over energy, so counts and shares are approximate.", "A shell's centre is the mean energy of the middle 80% of its filled states, over all its element's atoms, and its marks are the means around their 10% and 90% points. Its count includes its share of the bonds, so a formally empty shell has one too.", "What a shell has below the lowest energy that is counted, as in the 2s bands of N, O and F, is left out, so its count can be short.", "Energies are from the valence-band top, and states are counted down to −12 eV, or −17 for Ba 5p. A shell may have gaps between its marks, so its centre is a mean and needn't be a level. Weight in a distant band can pull a mark far out, and the centre too.", "The shares of the highest filled and the lowest empty state are means over any states that are degenerate with them. Those within 0.3 eV can differ, since a flatter band nearby can outweigh that state.", "The empty d shell of Ba is projected on for the shares, and not for the counts.", "The d shell of Ba is wide enough to take in part of the neighbours' states, so its weight in the filled states can be too high.", "These states are calculated without spin–orbit coupling, which would split Ba 5p.", "The remaining notes are on the crystal's structure and ground state.", "The gap in r²SCAN is typically 20 to 30% too narrow, by our tests."], "caution": "Some of these results are doubtful; see the notes after them.", "values": {"filled_shells": {"Ba 5p": {"electrons_per_atom": 6.0, "centre_eV": -10.02, "lower_mark_eV": -10.2, "upper_mark_eV": -8.7}, "P 3p": {"electrons_per_atom": 1.1, "centre_eV": -4.54, "lower_mark_eV": -7.3, "upper_mark_eV": -2.1}, "O 2p": {"electrons_per_atom": 5.1, "centre_eV": -2.13, "lower_mark_eV": -5.2, "upper_mark_eV": -0.4}, "F 2p": {"electrons_per_atom": 5.6, "centre_eV": -5.34, "lower_mark_eV": -8.1, "upper_mark_eV": -2.9}}, "shares_within_0.3_eV_of_the_valence_band_top_percent": {"O 2p": 96, "Ba 5d": 2, "the rest": 1}, "shares_within_0.3_eV_of_the_conduction_band_bottom_percent": {"Ba 5d": 6, "O 2p": 3, "P 3p": 1, "F 2p": 1, "the rest": 90}, "shares_of_the_highest_filled_state_percent": {"O 2p": 98, "Ba 5d": 1, "the rest": 1}, "shares_of_the_lowest_empty_state_percent": {"Ba 5d": 4, "O 2p": 2, "P 3p": 1, "F 2p": 1, "the rest": 93}}, "structure": {"cell": {"a": 9.307, "b": 8.716, "c": 9.178, "beta": 104.63}, "sites": [["Ba", "4e", 0.0263, 0.1768, 0.1905], ["Ba", "4e", 0.4307, 0.6778, 0.7897], ["P", "4e", 0.2221, 0.5715, 0.0321], ["P", "4e", 0.2774, 0.0578, 0.9805], ["O", "4e", 0.114, 0.0932, 0.9164], ["O", "4e", 0.1446, 0.6873, 0.1074], ["O", "4e", 0.164, 0.5666, 0.8624], ["O", "4e", 0.3237, 0.5993, 0.4424], ["O", "4e", 0.3338, 0.1023, 0.1442], ["O", "4e", 0.3895, 0.5723, 0.0853], ["F", "4e", 0.1763, 0.0934, 0.5859], ["F", "4e", 0.3582, 0.1786, 0.8933]], "relaxed_in": "r²SCAN", "starting_structure": "a calculated one from the Materials Project"}, "ground_state": {"method": "r²SCAN", "program": "our DFT code", "energy_above_hull_meV_per_atom": 0, "magnetic_order": "none"}, "notes_on_the_results": {"notes": ["The highest energy at which Ba 5p holds most of the states is −9.86 eV, and the next band begins 1.45 eV above that.", "The rest of the states lies in shells that aren't named, such as most elements' outer s, or in no orbital, as between the atoms. At the conduction-band bottom it is so large that the named shells are a poor description. Most metals' empty p shells aren't projected on, so their neighbours' counts and shares take in part of that weight."]}, "run_times": {"this_property": ["Our DFT code, r²SCAN single point with density of states, 2 runs (48 atoms, 3×3×3 k-mesh, 294-point k-mesh for the density of states): 1.9 to 2.3 min each on 16 vCPUs (AMD EPYC).", "Of these, the runs added for the analysis of the shells (methods run: r²SCAN) used 37 vCPU-minutes.", "Of these, the runs added for the analysis of the band edges (methods run: r²SCAN) used 30 vCPU-minutes.", "A calculation may also rest on runs that weren't added for it."]}}